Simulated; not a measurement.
{"formula": "HfZr2Ni4Sb4", "space_group": "I-42m", "property": "phonon spectrum", "method": {"name": "harmonic phonons by finite displacements in r²SCAN", "program": "The DFT code for the forces and phonopy 4.13 for the interpolation, with our own scripts for the force constants and sums", "known_error": "In our tests of r²SCAN on insulators without moments, the highest optical frequency at Γ, without any longitudinal shift, was typically 1.3% from the measured one (91 crystals) and the entropy at 298 K 1.2% (62), with nine in ten within about 6 and 4%, but one soft polar mode was 30% too low."}, "notes": ["The force constants are from frozen waves at 4 distinct wavevectors, on a superlattice that is at least 12 Å across.", "The LO–TO splitting is from Born charges and ε∞ found by perturbation theory with r²SCAN.", "The optical frequencies at Γ are without the shift of the longitudinal modes.", "The sums over the modes are given whether or not the crystal survives to each temperature, and leave out anharmonicity and thermal expansion.", "An instability between the calculated wavevectors could be missed, as could a weak one to a uniform strain.", "The Debye temperature is that of a Debye spectrum with the same mean frequency, and can lie far from the usual one, which rests on the sound waves.", "The dispersion's lines are in the reciprocal axes of the conventional cell, and run from Γ up to the wave that doubles the primitive cell. A point with * is interpolated, which is least sure for the lowest branches, and can make a real mode imaginary. At ζ = 0 the longitudinal modes have their shift for that direction.", "Wavevectors q are in the reciprocal axes of the conventional cell.", "The values leave out spin–orbit coupling."], "caution": "The crystal's structure or ground state is in some doubt; see the notes after the results.", "values": {"has_imaginary_modes": false, "highest_frequency_cm-1": 255, "optical_frequencies_at_gamma_cm-1": [98, 98, 105, 113, 113, 118, 121, 121, 149, 160, 161, 161, 174, 174, 178, 199, 199, 207, 212, 213, 221, 223, 224, 224, 228, 235, 235, 239, 246, 246], "highest_longitudinal_frequency_at_gamma_cm-1": 255, "frequencies_at_zone_boundary_cm-1": {"q = (0, 0, 1)": [66, 66, 76, 76, 100, 106, 106, 112, 120, 120, 122, 125, 160, 162, 163, 163, 172, 189, 189, 192, 192, 206, 219, 221, 223, 223, 235, 235, 239, 245, 246, 246, 251], "q = (1/2, 0, 1/2)": [69, 73, 86, 97, 98, 105, 109, 122, 125, 126, 134, 147, 152, 157, 164, 168, 175, 183, 188, 197, 200, 208, 210, 213, 219, 225, 227, 233, 235, 239, 240, 246, 252], "q = (1/2, 1/2, 0)": [75, 78, 98, 98, 109, 113, 116, 118, 122, 137, 145, 150, 157, 157, 168, 170, 173, 185, 192, 193, 195, 210, 215, 216, 217, 223, 226, 229, 230, 230, 235, 240, 247]}, "dispersion_cm-1": {"(ζ, 0, 0)": {"ζ = 0": [0, 0, 0, 98, 98, 105, 113, 113, 118, 121, 121, 149, 160, 161, 162, 175, 175, 178, 199, 199, 207, 212, 213, 221, 223, 224, 228, 228, 235, 239, 246, 246, 253], "ζ = 1/2*": [68, 72, 86, 95, 100, 102, 111, 113, 126, 126, 144, 145, 152, 161, 169, 170, 178, 181, 183, 189, 206, 207, 210, 214, 218, 224, 226, 229, 236, 241, 244, 245, 252], "ζ = 1": [66, 66, 76, 76, 100, 106, 106, 112, 120, 120, 122, 125, 160, 162, 163, 163, 172, 189, 189, 192, 192, 206, 219, 221, 223, 223, 235, 235, 239, 245, 246, 246, 251]}, "(ζ, ζ, 0)": {"ζ = 0": [0, 0, 0, 98, 98, 105, 113, 113, 118, 121, 121, 149, 160, 161, 162, 175, 175, 178, 199, 199, 207, 212, 213, 221, 223, 224, 228, 228, 235, 239, 246, 246, 253], "ζ = 1/4*": [52, 56, 86, 96, 100, 105, 115, 119, 128, 130, 133, 143, 146, 152, 168, 174, 181, 183, 192, 194, 205, 209, 216, 217, 219, 222, 227, 229, 232, 241, 241, 243, 249], "ζ = 1/2": [75, 78, 98, 98, 109, 113, 116, 118, 122, 137, 145, 150, 157, 157, 168, 170, 173, 185, 192, 193, 195, 210, 215, 216, 217, 223, 226, 229, 230, 230, 235, 240, 247]}, "(0, 0, ζ)": {"ζ = 0": [0, 0, 0, 98, 98, 105, 113, 113, 118, 121, 121, 149, 160, 161, 161, 174, 174, 178, 199, 199, 207, 212, 213, 223, 224, 224, 228, 228, 235, 235, 246, 246, 255], "ζ = 1/2*": [38, 38, 67, 93, 93, 108, 108, 114, 120, 120, 121, 140, 140, 162, 162, 174, 181, 181, 197, 197, 198, 207, 214, 222, 223, 223, 235, 235, 236, 237, 246, 246, 253], "ζ = 1": [66, 66, 76, 76, 100, 106, 106, 112, 120, 120, 122, 125, 160, 162, 163, 163, 172, 189, 189, 192, 192, 206, 219, 221, 223, 223, 235, 235, 239, 245, 246, 246, 251]}}, "density_of_states": {"bin_width_cm-1": 20, "percent_of_modes": [0, 0, 1, 5, 6, 13, 8, 8, 10, 11, 12, 17, 9]}, "mean_frequency_cm-1": 170, "mean_frequency_by_element_cm-1": {"Hf": 128, "Zr": 186, "Ni": 198, "Sb": 145}, "debye_temperature_of_the_mean_frequency_K": 326, "widest_gap_cm-1": 0, "zero_point_energy_meV_per_atom": 31.6, "vibrational_free_energy_meV_per_atom": {"50 K": 31, "100 K": 28, "200 K": 10, "298 K": -18, "600 K": -148, "1000 K": -381}, "vibrational_entropy_J_per_K_mol_atoms": {"50 K": 2.6, "100 K": 10.0, "200 K": 23.2, "298 K": 32.3, "600 K": 49.2, "1000 K": 61.8}, "isochoric_heat_capacity_J_per_K_mol_atoms": {"50 K": 6.2, "100 K": 15.5, "200 K": 21.8, "298 K": 23.5, "600 K": 24.6, "1000 K": 24.8}, "isochoric_specific_heat_at_298_K_J_per_g_K": 0.238, "mean_on_site_force_constant_N_per_m": {"Hf": 194, "Zr": 202, "Ni": 143, "Sb": 169}, "rms_displacement_along_one_axis_at_298_K_Å": {"Hf": 0.063, "Zr": 0.063, "Ni": 0.071, "Sb": 0.069}, "rms_displacement_along_one_axis_at_0_K_Å": {"Hf": 0.029, "Zr": 0.034, "Ni": 0.04, "Sb": 0.033}, "rms_displacement_by_axis_at_298_K_Å": {"Hf": {"c": 0.066, "perpendicular to c": 0.062}, "Zr": {"c": 0.063, "perpendicular to c": 0.063}, "Ni": {"c": 0.071, "perpendicular to c": 0.07}, "Sb": {"c": 0.069, "perpendicular to c": 0.069}}}, "structure": {"cell": {"a": 6.059, "c": 11.991}, "sites": [["Hf", "2a", 0, 0, 0], ["Zr", "4d", 0, 0.5, 0.25], ["Ni", "8i", 0.239, 0.239, 0.1283], ["Sb", "4c", 0, 0.5, 0], ["Sb", "4e", 0, 0, 0.2624]], "relaxed_in": "r²SCAN", "starting_structure": "a calculated one from the Open Quantum Materials Database"}, "ground_state": {"method": "r²SCAN", "program": "dft", "energy_above_hull_meV_per_atom": 1, "magnetic_order": "none"}, "notes_on_the_results": {"notes": ["The zone's boundary is listed only where a wave doubles the cell. The softest mode there has 52% of its kinetic energy on Sb, 27% on Zr and 21% on Ni, and moves the atoms mostly perpendicular to c.", "The spectrum has no gap wider than 6 cm⁻¹.", "The remaining notes are on the crystal's structure and ground state.", "Without spin–orbit coupling, a narrow gap in r²SCAN of a compound of Sb, Te, Hg or Tl can be too wide as well as too narrow."]}, "run_times": {"this_property": ["r²SCAN single point (11 atoms, 256 k-points): 32 s on 4 vCPUs (AMD EPYC).", "r²SCAN single point, 45 runs: from 22 s (11 atoms, 256 k-points) to 75 s (22 atoms, 128 k-points) on 16 vCPUs (AMD EPYC), summing to 42 min.", "r²SCAN DFPT permittivity and Born charges with their ground state (11 atoms, 5×5×5 k-mesh, further k-points of its own for the field's response): 39 s on 16 vCPUs (AMD EPYC).", "phonopy, phonon spectrum and thermal properties from given force constants (11 atoms): 4 s on 4 vCPUs (AMD EPYC).", "phonopy, phonon density of states from given force constants (11 atoms): 3 s on 4 vCPUs (AMD EPYC).", "phonopy, phonon dispersion from given force constants (11 atoms): 2 s on 4 vCPUs (AMD EPYC).", "Together these used 11 vCPU-hours."]}}